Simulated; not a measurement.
{"formula": "Ag2Al2Se3S", "space_group": "C2", "property": "point defect", "of": {"defect": "Co on Al's site"}, "method": {"name": "r²SCAN supercell at one k-point, searched from several starting structures in PBEsol, corrected for its size, and set against HSE06's band edges", "program": "VASP 6.6.1, with our DFT code for the band edges and the permittivity, and pydefect 0.10.1 for the correction", "known_error": "Twenty-nine levels of Ti to Cu, nearly all in tetrahedral semiconductors, were 0.2 eV from measured ones on average, but both in gaps of over 3.5 eV were 0.8 too high; formation energies were 0.5 eV off for Schottky and Frenkel pairs, nearly all in halides, and a like calculation of neutral oxygen vacancies was 0.8 eV off."}, "notes": ["Charges from +4 to −2 were calculated, in a supercell of 48 atoms whose images lie 10.9 Å apart. There, at one mean-value k-point, away from Γ, VASP relaxed 34 defect structures with PBEsol, and then, with r²SCAN, the best at each charge that the defect held. A relaxation stops, often at its first step in the second functional, once it is predicted to gain under 4 meV more in the first or 8 meV in the second, and that gain is counted. One that runs out of steps may have up to 50 meV left. The size correction (after Kumagai and Oba) uses a static permittivity of 8.0 to 8.5 by axis.", "An electron that might trap itself beside it wasn't sought. Only the nearest neighbours are listed, so longer bonds may be left out. HSE06 often makes so wide a gap too narrow, by a few tenths of an eV or, in the widest, by over 2 eV, so levels may lie further from one edge or both than is given, and one just inside the true gap may be missed. The edges' error also passes into the formation energies of charged states, and of those with a shallow or localised carrier.", "The remaining notes are on the crystal's structure and ground state.", "r²SCAN puts Cu's and Ag's filled d levels too high, so such a compound's gap is typically 0.6 to 1.1 eV too narrow, and can close."], "caution": "Some of these results are doubtful; see the notes after them.", "values": {"host_band_gap_eV": 2.5, "stable_charges": [0, -1], "further_charges_may_be_stable": true, "transition_levels": [{"charges": "0/-1", "above_valence_band_eV": 0.98, "below_conduction_band_eV": 1.52}], "formation_energy_with_fermi_level_at_valence_band_top_eV": {"0": 0.62, "-1": 1.6, "-2": 4.67}, "formation_energy_with_fermi_level_in_mid_gap_eV": 0.35, "growth_for_these_energies": {"favours_the_defect": "most", "chemical_potentials_from_elements_at_0_K_eV": {"Co": -0.4, "Al": -2.29}, "in_equilibrium_with": ["solid AgAlS₂ from the Materials Project", "solid AgAlSe₂ from the Materials Project", "solid Co₃S₄ from the Materials Project", "solid CoSe₂ from the Materials Project", "solid Ag₉AlSe₆ from the Materials Project"]}, "unpaired_electrons": {"0": 4, "-1": 3}, "capture_of_a_carrier": {"charge_before": 0, "captures": "electron", "zero_phonon_line_eV": 1.52, "relaxation_energy_eV": 0.15, "mean_phonon_energy_meV": null, "huang_rhys_factor": null, "classical_barrier_to_nonradiative_capture_eV": null, "emission_peak_if_radiative_eV": 1.38, "emission_width_at_300_K_eV": 0.21}}, "structure": {"cell": {"a": 12.223, "b": 5.982, "c": 5.883, "beta": 118.28}, "sites": [["Ag", "4c", 0.1158, 0, 0.8415], ["Al", "4c", 0.1233, 0.489, 0.3775], ["Se", "2a", 0, 0.7069, 0], ["Se", "4c", 0.2539, 0.7348, 0.7204], ["S", "2b", 0, 0.296, 0.5]], "relaxed_in": "r²SCAN", "starting_structure": "a calculated one from the Open Quantum Materials Database"}, "ground_state": {"method": "r²SCAN", "program": "our DFT code", "energy_above_hull_meV_per_atom": 3, "magnetic_order": "none"}, "notes_on_the_results": {"notes": ["Aligned by the mean electrostatic potential, HSE06's valence-band top lies 0.45 eV below r²SCAN's, and its conduction-band bottom 0.11 eV above r²SCAN's, whose gap is 1.94 eV with the supercell's settings. Unless it is said below, a deep level stays put while those edges move, so its depth changes by that edge's shift.", "At a charge of 0, with four unpaired electrons and 72% of the atoms' spin on one Co, it has 1 S at 2.24 Å and 3 Se at 2.37 Å, where Al had 1 S at 2.27 Å and 3 Se at 2.39 Å. At a charge of −1, with three unpaired electrons and 88% of the atoms' spin on one Co, it has 1 S at 2.27 Å and 3 Se at 2.41 Å, where Al had 1 S at 2.27 Å and 3 Se at 2.39 Å. At a charge of +2, it has 1 S at 2.13 Å and 3 Se at 2.27 Å, where Al had 1 S at 2.27 Å and 3 Se at 2.39 Å.", "These energies put the crystal 3 meV per atom above its competing phases of other formulas, which is within the functional's error, so it is taken as level with them, which narrows the chemical potentials' range or fixes them.", "At a charge of 0 the defect can capture an electron from the conduction-band bottom, which frees 1.52 eV. The atoms then move, by 1.2 amu^½ Å in mass-weighted distance, and give 0.15 eV to phonons, so the emission peaks at 1.38 eV. Of that relaxation, 0.08 eV is the correction for the cell's size, mostly for the ions' polarisation beyond it. The motion and its forces are only those within the cell. They relax too little within the cell for the phonons' energy to be told from noise, but by a classical estimate the band is 0.21 eV wide at half its height at 300 K. As it came, that energy is 37 meV, for a Huang–Rhys factor of 4.0, which is only for information. The two states' parabolas cross 3.2 eV up, which is the classical barrier to capture without light. Any error in HSE06's gap passes into these energies. This isn't the light of a transition within Co's own d or f shells, which wasn't calculated. With so little relaxation the barrier can't be told from noise either. In our tests in GaN, this method's emission peaks were 0.15 to 0.9 eV too low.", "At a charge of +4 and +2 at least one starting structure didn't settle, or rearranged the whole cell, and is left out. Where Co has a partly filled d or f shell, its levels are less sure, since r²SCAN misplaces such a shell.", "The charge +1 misses being stable by 0.11 eV. But its hole is taken to move with the valence-band top from r²SCAN to HSE06, which adds 0.45 eV, while those at +2 aren't, in much the same structure. So it may be stable, and its energy and levels aren't settled. Whether a charge more positive than 0 is stable isn't known, since that turns on an energy that this method can't give.", "These numbers aren't settled, and are only for information. With the Fermi level at the valence-band top, the formation energy came out at 2.47 eV at a charge of +4, 1.38 eV at +3, 0.60 eV at +2 and 0.72 eV at +1. Counted from the valence-band top, the runs put the level (+2/0) at 0.01 eV.", "With the Fermi level less than 0.90 eV below the conduction-band bottom its energy is below zero, so it would form until it had pushed the Fermi level back."]}, "run_times": {"this_property": ["Our DFT code, r²SCAN single point (8 atoms, 60 k-points): 11 s on 4 vCPUs (AMD EPYC).", "Our DFT code, HSE06 single point with band energies (8 atoms, 60 k-points, bands at 3 k-points): 76 s on 16 vCPUs (AMD EPYC).", "Our DFT code, r²SCAN single point with band energies (8 atoms, 5×5×5 k-mesh, bands at 4 k-points): 15 s on 4 vCPUs (AMD EPYC).", "Our DFT code, r²SCAN DFPT Γ-point phonons, permittivity and Born charges with their ground state (8 atoms, 75 k-points, further k-points of its own for the field's response): 47 s on 16 vCPUs (AMD EPYC).", "pydefect, finite-size charge corrections, 41 runs: 2 to 4 s each on 4 vCPUs (AMD EPYC), summing to 1.8 min.", "Its runs, timed or not, include those on the perfect crystal, and any on an element, but not those behind its hull of competing phases."]}}